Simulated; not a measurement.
{"formula": "K2NpTiO6", "space_group": "Fm-3m", "property": "magnetic ground state among collinear orders", "method": {"name": "r²SCAN", "program": "dft", "known_error": "On compounds of Ce, Yb and the actinides in our tests, it told rightly whether a magnet has a net moment or is an antiferromagnet in 29 of 41, and gave moments to 30 of 43 that have no magnetic order."}, "notes": ["The moments are spins alone, and a site's is that within a sphere whose radius is about 0.4 of its atom's shortest bond.", "The values with spin–orbit coupling rest on a further run, with no atom moved and the spins started along c. All the others leave it out. A small change in an actinide's spin doesn't show that the coupling matters little.", "A partly filled 5f shell has several states in r²SCAN, and a calculation can end in one that is up to 0.1 eV per atom above the lowest, with another gap and another ranking of the magnetic orders.", "The moments on neptunium are the spins alone, without the orbital moment, which opposes the spin and is usually as large or larger. The real moments on neptunium, and their order, may be quite different, or they may vanish.", "r²SCAN puts the filled 5f levels of neptunium too high and the empty ones too low, so the real gap may be much wider than r²SCAN's, as it was by 1.5 to 2 eV in our tests of three dioxides.", "With spin–orbit coupling a gap in r²SCAN is usually too narrow, so it needn't be nearer the real one than the gap without."], "caution": "Some of these results are doubtful; see the notes after them.", "structure": {"cell": {"a": 8.094}, "sites": [["K", "8c", 0.25, 0.25, 0.25], ["Np", "4a", 0, 0, 0], ["Ti", "4b", 0.5, 0.5, 0.5], ["O", "24e", 0.2557, 0, 0]], "relaxed_in": "r²SCAN", "starting_structure": "a calculated one from the Alexandria database"}, "values": {"magnetic_order": "antiferromagnetic", "kind_of_order_is_decided_in_this_method": true, "net_moment_μB_per_formula_unit": 0.0, "site_moments_μB": {"Np": [1.01, -1.01], "O": [0.03, -0.03]}, "with_spin_orbit": {"sizes_of_spin_moments_μB": {"Np": 0.94}}, "without_it_on_the_same_k_points": {"sizes_of_spin_moments_μB": {"Np": 1.01}}, "list_of_orders": [{"order": "the ground state's order (spins opposed in half of the Np–Np pairs at 5.72 Å)", "energy_meV_per_magnetic_atom": -2.6}, {"order": "parallel spins", "energy_meV_per_magnetic_atom": 0}, {"order": "spins opposed in 2/3 of the Np–Np pairs at 5.72 Å", "energy_meV_per_magnetic_atom": 0.0}, {"order": "no moments", "energy_meV_per_magnetic_atom": 669}]}, "ground_state": {"method": "r²SCAN", "program": "dft", "energy_above_hull_meV_per_atom": 30}, "notes_on_the_results": {"notes": ["By their coarse meshes of k-points, the list's energies can be several meV off.", "Spins are opposed in half of the Np–Np pairs at 5.72 Å and in all at 8.09 Å. The spins form alternating (111) layers, 4.7 Å apart.", "This is the lowest state found from four collinear starts. The list's distances and energies, per Np, are from rougher runs with fewer k-points, on the structure relaxed from parallel spins. With the full k-points, and relaxed only where that promised a gain, this state lies 2.7 meV per Np below parallel spins. Relaxing this order promised next to no gain, so its structure is the one to which the parallel start relaxed. In the list, the state at +669 is a metal."]}}